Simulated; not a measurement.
{"formula": "K4Ta2S11", "space_group": "P-1", "property": "band gap under pressure", "method": {"name": "r²SCAN+rVV10, from cells of slightly less and more volume with the shape and atoms relaxed, at 0 K", "program": "dft", "known_error": "In our tests of r²SCAN on nine mostly stiff crystals without moments, the gap's dE/d ln V was on average 1.0 eV from the measured one and its dE/dP 7 meV per GPa, though a soft crystal's error per GPa can be many times that."}, "notes": ["The slopes leave out spin–orbit coupling, which can change them.", "The remaining notes are on the crystal's structure and ground state.", "The gap in r²SCAN+rVV10 is typically 20 to 30% too narrow, by our tests."], "caution": "Some of these results are doubtful; see the notes after them.", "structure": {"cell": {"a": 7.424, "b": 11.392, "c": 11.392, "alpha": 68.21, "beta": 86.92, "gamma": 82.06}, "sites": [["K", "2i", 0.0344, 0.2987, 0.1782], ["K", "2i", 0.2384, 0.8628, 0.5081], ["K", "2i", 0.2535, 0.828, 0.0678], ["K", "2i", 0.2952, 0.4611, 0.3887], ["Ta", "2i", 0.1585, 0.3618, 0.806], ["Ta", "2i", 0.251, 0.1342, 0.6646], ["S", "2i", 0.0129, 0.3157, 0.6369], ["S", "2i", -0.0071, 0.9995, 0.253], ["S", "2i", 0.1023, 0.5759, 0.1108], ["S", "2i", 0.173, 0.1269, 0.9138], ["S", "2i", 0.2207, 0.5626, 0.6363], ["S", "2i", 0.2684, 0.8978, 0.7665], ["S", "2i", 0.2803, 0.1569, 0.4594], ["S", "2i", 0.3294, 0.2161, 0.9932], ["S", "2i", 0.3485, 0.5219, 0.8094], ["S", "2i", 0.456, 0.2901, 0.6718], ["S", "2i", 0.4408, 0.9028, 0.2571]], "relaxed_in": "r²SCAN+rVV10", "starting_structure": "a calculated one from the Materials Project"}, "values": {"gap_slope_with_pressure_meV_per_GPa": -42.2, "gap_slope_with_log_volume_eV": 0.63, "least_direct_gap_slope_with_log_volume_eV": 0.22, "hydrostatic_bulk_modulus_GPa": 14.8}, "ground_state": {"method": "r²SCAN+rVV10", "program": "dft", "energy_above_hull_meV_per_atom": 0, "band_gap_eV": 1.92, "band_gap_with_spin_orbit_eV": 1.9, "magnetic_order": "none"}, "notes_on_the_results": {"notes": ["With 2% less and more volume (steps of 0.02 in ln V), and the shape and atoms relaxed, the pressure changes by +0.32 and −0.27 GPa, which is a bulk modulus of 14.8 GPa. Each 1% of volume changes a by 0.23%, b by 0.24% and c by 0.47%, and the angles too.", "The r²SCAN+rVV10 gap changes by −13 meV when squeezed and by +12 meV when stretched, so dE/d ln V is 0.63 eV and dE/dP is −42.2 meV per GPa.", "The least direct gap changes by −5 meV when squeezed and by +4 meV when stretched, so its dE/d ln V is 0.22 eV and its dE/dP is −14.8 meV per GPa.", "A slope of under 1 eV in the volume is within the method's error, so even its sign is unsure."]}, "run_times": {"this_property": ["r²SCAN+rVV10 relaxation in a fixed cell, 9 runs (34 atoms, 45 k-points): from 47 s (4 steps) to 89 s (7 steps) on 16 vCPUs (AMD EPYC), summing to 10 min.", "r²SCAN+rVV10 single point with band energies, 3 runs (34 atoms, 12 k-points, bands at 33 k-points): 19 to 21 s each on 16 vCPUs (AMD EPYC), summing to 61 s.", "Together these used 3.0 vCPU-hours."]}}